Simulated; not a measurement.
{"formula": "NaTi2O2(AsO4)", "space_group": "C2/c", "property": "refractive index and optical absorption", "method": {"name": "r²SCAN by independent particles, moved to HSE06's gap, without excitons, local fields, phonons or spin–orbit coupling", "program": "dft", "known_error": "In our tests on 54 crystals with direct gaps over 1.2 eV, it missed the refractive index measured below the gap by 3% on average, while Abbe numbers were about a quarter too high, and absorption near the edge was often only half the measured."}, "notes": ["The onsets share the error of HSE06's gap. In our tests on 35 oxides of early transition metals to which it gave over 4 eV, HSE06's gap was always wider than the measured one, mostly an edge of absorption, by 1.0 eV on average.", "Coordinates of k are in the reciprocal axes of the conventional cell.", "The remaining notes are on the crystal's structure and ground state.", "In a wide-gap oxide of Ti, V, Nb, Ta, Mo or W, the gap in r²SCAN is typically 0 to 15% below the measured edge of absorption, by our tests."], "values": {"refractive_index_at_long_wavelengths": 1.96, "electronic_permittivity": 3.86, "refractive_index_at_589_nm": 2.02, "refractive_index_at_589_nm_by_polarisation": {"at 23° from a": 1.95, "along b": 1.96, "at 41° from c": 2.14}, "birefringence_at_long_wavelengths": 0.175, "birefringence_at_589_nm": 0.198, "abbe_number": 25, "onset_of_direct_absorption_at_1_per_μm_eV": 4.46, "onset_above_band_gap_eV": 0.19, "onset_of_direct_absorption_at_10_per_μm_eV": 4.61, "direct_absorption_at_589_nm_per_μm": 0, "efficiency_of_an_ideal_solar_cell_0.5_μm_thick_by_direct_absorption_percent": 0.0}, "structure": {"cell": {"a": 10.814, "b": 9.147, "c": 5.95, "beta": 108.23}, "sites": [["Na", "4e", 0, 0.1008, 0.25], ["Ti", "8f", 0.2191, 0.4027, 0.2238], ["As", "4e", 0, 0.7408, 0.25], ["O", "8f", 0.1002, 0.1273, 0.6674], ["O", "8f", 0.1283, 0.2473, 0.0968], ["O", "8f", 0.1802, 0.4605, 0.49]], "relaxed_in": "r²SCAN", "starting_structure": "a calculated one from the Alexandria database"}, "ground_state": {"method": "r²SCAN", "program": "dft", "energy_above_hull_meV_per_atom": 72, "magnetic_order": "none"}, "notes_on_the_results": {"notes": ["Every transition is moved up by 1.00 eV, which makes the least direct gap 4.40 eV, as in HSE06. The band gap in HSE06 is 4.27 eV, and without phonons nothing is absorbed between the two.", "The transition across r²SCAN's least direct gap, at a point near k = (0.96, 0, −0.14), is weak: its Kane energy 2|p|²/m is 0.03 eV, as a mean over polarisations. The first transition at that point whose mean Kane energy is 1 eV or more lies 1.61 eV higher.", "Some polarisation reaches 1 per μm at 4.43 eV, and at 4.67 eV all of them do, a spread of 0.24 eV. The first polarisation lies along b and the last at 27° from c, 90° apart.", "Up to 11 eV, the mean ε₂, smoothed by 0.1 eV, has peaks of 1.8 at 5.3 eV, 6.0 at 6.2 eV and 6.3 at 9.0 eV."]}, "run_times": {"this_property": ["HSE06 single point with band energies (20 atoms, 24 k-points, bands at 6 k-points): 41 s on 16 vCPUs (Intel Xeon).", "r²SCAN single point with independent-particle optics (20 atoms, 60 k-points, 30-point k-mesh for the optics, 165 bands, k·p interpolation between the k-points): 73 s on 4 vCPUs (Intel Xeon).", "r²SCAN single point with independent-particle optics (20 atoms, 60 k-points, 1 k-point for the optics, 52 empty bands): 32 s on 4 vCPUs (Intel Xeon).", "Together these used 18 vCPU-minutes."]}}